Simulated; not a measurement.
{"formula": "La2MgZrO6", "space_group": "P2_1/c", "property": "dielectric response", "method": {"name": "r²SCAN perturbation theory, at 0 K", "program": "dft", "known_error": "In our tests against measurements, in r²SCAN, electronic permittivities under 5, in transition metals' compounds, were typically 10% off (4 crystals), and static ones from 20 to 40 were 16% off (20, mostly measured at room temperature)."}, "notes": ["The indices and the reflectance, at normal incidence, hold well below the gap and above the vibrations, and the polarisability is by Clausius and Mossotti's relation. A single permittivity is a mean over directions, and the single index and the reflectance follow from the mean electronic permittivity. The principal indices are listed lowest first, and the birefringence is their spread.", "Tensors have x along a and y in the plane of a and b, and a Born tensor is that of the atom at its site's listed position, with a row for each direction of the field. An element's sites are numbered in the structure's order.", "The listed frequencies are harmonic, at Γ and transverse, with each degenerate set given once. Stability away from Γ wasn't calculated.", "The remaining notes are on the crystal's structure and ground state.", "The gap in r²SCAN is typically 20 to 30% too narrow, by our tests."], "values": {"static_permittivity": 27.7, "electronic_permittivity": 4.39, "ionic_permittivity": 23.3, "refractive_index": 2.09, "principal_refractive_indices": [2.073, 2.093, 2.118], "birefringence": 0.045, "reflectance_below_the_gap": 0.125, "electronic_polarisability_Å3_per_formula_unit": 16.8, "static_permittivity_tensor": [[28.2, 0, 0.7], [0, 26.7, 0], [0.7, 0, 28.0]], "electronic_permittivity_tensor": [[4.47, 0, 0.05], [0, 4.38, 0], [0.05, 0, 4.31]], "born_charges_e": [{"site": "La", "mean": 4.18, "tensor": [[4.41, 0.32, 0.2], [0.12, 4.18, -0.04], [-0.15, 0.2, 3.95]]}, {"site": "Mg", "mean": 2.31, "tensor": [[2.29, 0.09, -0.08], [0.02, 2.33, 0.08], [0, 0.06, 2.31]]}, {"site": "Zr", "mean": 4.92, "tensor": [[5.01, -0.06, -0.23], [0.45, 4.81, -0.26], [0.57, 0.01, 4.94]]}, {"site": "O1", "mean": -2.57, "tensor": [[-2.92, 0.17, -0.24], [0.18, -2.43, 0.12], [-0.29, 0, -2.37]]}, {"site": "O2", "mean": -2.6, "tensor": [[-2.39, -0.2, -0.22], [-0.22, -3.05, -0.45], [-0.25, -0.46, -2.37]]}, {"site": "O3", "mean": -2.62, "tensor": [[-2.76, 0.35, 0.42], [0.3, -2.27, 0.18], [0.41, 0.2, -2.84]]}], "infrared_active_frequencies_cm-1": [87, 98, 100, 139, 155, 157, 169, 178, 193, 239, 249, 250, 264, 270, 278, 302, 313, 316, 319, 325, 339, 343, 348, 369, 394, 440, 449, 494, 501, 508, 516, 532, 555], "permittivity_that_each_adds": [0.15, 0.17, 0.07, 4.82, 4.66, 2.8, 1.38, 0.21, 0.11, 0.27, 0.07, 0.45, 0.92, 1.2, 0.97, 0.18, 0.14, 1.11, 0.27, 0.58, 0.88, 0.58, 0.42, 0.14, 0.12, 0.01, 0.03, 0.02, 0.2, 0.18, 0.01, 0.15, 0.01], "other_optical_frequencies_cm-1": [100, 111, 119, 125, 140, 155, 168, 196, 212, 267, 298, 305, 334, 353, 403, 404, 408, 471, 483, 494, 510, 601, 669, 678], "highest_polar_longitudinal_frequency_cm-1": 647}, "structure": {"cell": {"a": 5.671, "b": 5.784, "c": 9.856, "beta": 124.85}, "sites": [["La", "4e", 0.2377, 0.0435, 0.7488], ["Mg", "2a", 0, 0, 0], ["Zr", "2d", 0.5, 0, 0.5], ["O", "4e", 0.1548, 0.2035, 0.4498], ["O", "4e", 0.2432, 0.7061, 0.4471], ["O", "4e", 0.348, 0.0315, 0.2507]], "relaxed_in": "r²SCAN", "starting_structure": "a calculated one from the Alexandria database"}, "ground_state": {"method": "r²SCAN", "program": "dft", "energy_above_hull_meV_per_atom": 4, "magnetic_order": "none"}, "notes_on_the_results": {"notes": ["Of the 23.3 that the ions add to the mean permittivity, 4.82 comes from the vibration at 139 cm⁻¹ (kinetic energy 57% O, 29% La and 10% Zr), 4.66 from that at 155 cm⁻¹ (46% O, 34% La and 16% Zr) and 2.80 from that at 157 cm⁻¹ (39% O, 28% La and 27% Zr). The lowest vibration that adds 0.1 or more is at 87 cm⁻¹ (78% La and 14% Zr), and adds 0.15. The polar vibrations' mean frequency, weighted by what each adds and taken over inverse squares, is 175 cm⁻¹.", "The lowest optical vibration's kinetic energy is 78% La and 14% Zr, and the highest one's 100% O.", "The structure's symmetry forbids piezoelectricity."]}, "run_times": {"this_property": ["r²SCAN DFPT Γ-point phonons, permittivity and Born charges with their ground state (20 atoms, 36 k-points, further k-points of its own for the field's response): 30 s on 16 vCPUs (AMD EPYC)."]}}